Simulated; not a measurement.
{"formula": "Ba2Pd7In12", "space_group": "P-6", "property": "electric field gradients and quadrupole couplings", "method": {"name": "r²SCAN", "program": "our DFT code", "known_error": "In our tests on 74 crystals, 83 quadrupole couplings of various elements lay typically 10% from the measured ones, and within 25% four times in five, though small ones can be far off."}, "notes": ["The gradients are for atoms at rest. Vzz is the tensor's principal value of largest size. A coupling is the size of eQVzz/h, for the isotope's tabulated quadrupole moment Q (Stone, IAEA, INDC(NDS)-0833, 2021). A site's number counts its element's sites in the structure's order.", "Spin–orbit coupling is left out, which can move the gradients at and beside In. In our tests it moved some heavy elements' by next to nothing, and Bi's in Bi₂Se₃ by over half."], "caution": "Some of these results are doubtful; see the notes after them.", "structure": {"cell": {"a": 10.977, "c": 4.464}, "sites": [["Ba", "1a", 0, 0, 0], ["Ba", "1d", "1/3", "2/3", 0.5], ["Pd", "1e", "2/3", "1/3", 0], ["Pd", "3j", 0.0283, 0.4504, 0], ["Pd", "3k", 0.2534, 0.2386, 0.5], ["In", "3j", 0.1364, 0.7414, 0], ["In", "3j", 0.3784, 0.1959, 0], ["In", "3k", 0.0272, 0.2815, 0.5], ["In", "3k", 0.5453, 0.4212, 0.5]], "relaxed_in": "r²SCAN", "starting_structure": "a calculated one from the Alexandria database"}, "values": {"sites": {"Ba1": {"Vzz_1e21_V_per_m2": -1.64, "asymmetry": 0.0, "isotope": "137Ba", "quadrupole_coupling_size_MHz": 9.39, "highest_NQR_line_MHz": 4.69}, "Ba2": {"Vzz_1e21_V_per_m2": -6.29, "asymmetry": 0.0, "isotope": "137Ba", "quadrupole_coupling_size_MHz": 35.9, "highest_NQR_line_MHz": 17.9}, "Pd1": {"Vzz_1e21_V_per_m2": -1.1, "asymmetry": 0.0, "isotope": "105Pd", "quadrupole_coupling_size_MHz": 17.6, "highest_NQR_line_MHz": 5.27}, "Pd2": {"Vzz_1e21_V_per_m2": 3.23, "asymmetry": 0.63, "isotope": "105Pd", "quadrupole_coupling_size_MHz": 51.5, "highest_NQR_line_MHz": 14.5}, "Pd3": {"Vzz_1e21_V_per_m2": 4.96, "asymmetry": 0.8, "isotope": "105Pd", "quadrupole_coupling_size_MHz": 79.1, "highest_NQR_line_MHz": 21.6}, "In1": {"Vzz_1e21_V_per_m2": -3.1, "asymmetry": 0.1, "Vzz_axis": "at right angles to c", "isotope": "115In", "quadrupole_coupling_size_MHz": 57.9, "highest_NQR_line_MHz": 9.64}, "In2": {"Vzz_1e21_V_per_m2": 7.63, "asymmetry": 0.9, "Vzz_axis": "at right angles to c", "isotope": "115In", "quadrupole_coupling_size_MHz": 142, "highest_NQR_line_MHz": 22.1}, "In3": {"Vzz_1e21_V_per_m2": -6.86, "asymmetry": 0.31, "Vzz_axis": "at right angles to c", "isotope": "115In", "quadrupole_coupling_size_MHz": 128, "highest_NQR_line_MHz": 21.2}, "In4": {"Vzz_1e21_V_per_m2": 7.03, "asymmetry": 0.49, "Vzz_axis": "at right angles to c", "isotope": "115In", "quadrupole_coupling_size_MHz": 131, "highest_NQR_line_MHz": 21.5}}}, "ground_state": {"method": "r²SCAN", "program": "our DFT code", "energy_above_hull_meV_per_atom": 26, "magnetic_order": "none"}, "notes_on_the_results": {"notes": ["At In1, a coarser mesh of k-points changes the gradient by 11%.", "By Löwdin's projections, In2's p orbital along the axis of Vzz holds 0.64 electrons, and the two across it 0.72 each on average; In3's p orbital along the axis of Vzz holds 0.76 electrons, and the two across it 0.67 each on average; In4's p orbital along the axis of Vzz holds 0.58 electrons, and the two across it 0.67 each on average. These counts move charge from anions to cations, so they compare only between sites with like neighbours, and to about 0.03 electron. In our tests an imbalance of under 0.2 electron followed the gradient poorly.", "The gradient at Pd1, Pd2 and Pd3 is what is left of large parts that cancel. In our repeats of gradients over 0.3 × 10²¹ V/m² that passed our other checks, our DFT code's and VASP's sizes differed by over a quarter at 3 of 36 sites of Pd and 12 of 55 of Pt.", "At Ba1, Ba2, Pd1, Pd2 and Pd3, a coarser mesh of k-points may change the gradient by up to a quarter, or by 0.04 × 10²¹ V/m² where it is small.", "Where the asymmetry is near 1, Vzz's sign and axis say little."]}, "run_times": {"this_property": ["Our DFT code, r²SCAN single point with electric field gradients, 2 runs (21 atoms): 59 s (275 k-points) and 83 s (504 k-points) on 16 vCPUs (Intel Xeon).", "Our DFT code, r²SCAN single point (21 atoms, 275 k-points): 1.8 min on 16 vCPUs (Intel Xeon).", "Together these used 67 vCPU-minutes."]}}